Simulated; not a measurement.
{"formula": "BaHfN2", "space_group": "P4/nmm", "property": "point defect", "of": {"defect": "interstitial H"}, "method": {"name": "DD-RSH-CAM supercell at one k-point, with the atoms held where r²SCAN left them after a search in PBEsol, and corrected for its size", "program": "VASP 6.6.1, with our DFT code for the band gap and the permittivities, and pydefect 0.10.1 for the correction", "known_error": "Hydrogen's levels were 0.13 eV from measured ones on average in eight semiconductors."}, "notes": ["Charges from +1 to −1 were calculated, in a supercell of 64 atoms whose images lie 11.7 Å apart. There, at one mean-value k-point, away from Γ, VASP relaxed twelve defect structures with PBEsol, and then, with r²SCAN, the best at each charge that the defect held. A relaxation stops, often at its first step in the second functional, once it is predicted to gain under 4 meV more in the first or 8 meV in the second, and that gain is counted. One that runs out of steps may have up to 50 meV left. The size correction (after Kumagai and Oba) uses a static permittivity of 20 to 31 by axis.", "Only its likeliest places were calculated, so a lower one may have been missed. Only the nearest neighbours are listed, so longer bonds may be left out.", "The remaining notes are on the crystal's structure and ground state.", "The gap in r²SCAN is typically 20 to 30% too narrow, by our tests."], "values": {"host_band_gap_eV": 2.61, "stable_charges": [1, -1], "transition_levels": [{"charges": "+1/-1", "above_valence_band_eV": 2.23, "below_conduction_band_eV": 0.38}]}, "structure": {"origin_choice": 2, "cell": {"a": 4.132, "c": 8.394}, "sites": [["Ba", "2c", 0.25, 0.25, 0.3486], ["Hf", "2c", 0.25, 0.25, 0.9145], ["N", "2a", 0.75, 0.25, 0], ["N", "2c", 0.25, 0.25, 0.679]], "relaxed_in": "r²SCAN", "starting_structure": "a calculated one from the Materials Project"}, "ground_state": {"method": "r²SCAN", "program": "our DFT code", "energy_above_hull_meV_per_atom": 0, "magnetic_order": "none"}, "notes_on_the_results": {"notes": ["VASP then ran DD-RSH-CAM on three of the defect's structures and on the perfect cell, with the atoms held. Those are the states that were stable in r²SCAN or might become so, and the hybrid hasn't tested any other charge. The valence-band top is the perfect cell's highest level, moved by r²SCAN's step from its k-point to the true top, and the gap of 2.6 eV is DD-RSH-CAM's by our DFT code. These values leave out spin–orbit coupling, which narrows the ground state's gap by 0.07 eV. DD-RSH-CAM's share of exact exchange falls from 100% at short range to 15% at long range, which is the inverse of the crystal's electronic permittivity, and is half way between at 0.4 Å. Where a band edge is made of d levels whose shell isn't full, DD-RSH-CAM's gap can be far too wide: by 1 to 3 eV in the monoxides from MnO to NiO (Liu et al., 2020, J. Phys.: Condens. Matter 32, 015502). In our tests it is 0.7 eV too wide in TiO₂, whose shell is empty, and in LiCoO₂, whose cobalt has no moment, it is 6.5 eV where HSE06 gives 4.2.", "As the Fermi level rises through the gap, the defect's charge goes from +1 to −1. (+1/−1) lies 2.23 eV above the valence-band top and 0.38 eV below the conduction-band bottom. It takes more than one electron at once (negative U), and there the charge 0 lies 0.37 eV higher by a hydrogen-like estimate.", "Counting from the valence-band top, the study from r²SCAN's energies, in HSE06's gap of 2.3 eV, has (+1/−1) at 1.94 eV. That puts (+1/−1) 0.34 eV below HSE06's conduction-band bottom.", "At a charge of +1, it has 1 N at 1.03 Å. At a charge of −1, it has 4 Ba at 2.37 Å and 4 N at 2.73 Å."]}, "run_times": {"this_property": ["Our DFT code, r²SCAN DFPT permittivity and Born charges with their ground state (8 atoms, 100 k-points, further k-points of its own for the field's response): 47 s on 4 vCPUs (AMD EPYC).", "Our DFT code, RPA@r²SCAN dielectric matrix at one q-point with its ground state (8 atoms, 4 k-points, 1,287 empty bands, 150 eV screening cutoff): 20 s on 16 vCPUs (AMD EPYC).", "Our DFT code, DD-RSH-CAM single point (8 atoms, 64 k-points): 29 s on 16 vCPUs (AMD EPYC).", "Our DFT code, DD-RSH-CAM's screened stand-in single point with band energies (8 atoms, 64 k-points, bands at 1 k-point): 34 s on 16 vCPUs (AMD EPYC).", "Our DFT code, r²SCAN single point (8 atoms, 64 k-points): 10 s on 4 vCPUs (Intel Xeon Platinum 8488C).", "Our DFT code, HSE06 single point with band energies (8 atoms, 64 k-points, bands at 1 k-point): 25 s on 16 vCPUs (AMD EPYC).", "Our DFT code, r²SCAN single point with band energies (8 atoms, 128 k-points, bands at 4 k-points): 8 s on 4 vCPUs (AMD EPYC).", "Our DFT code, r²SCAN DFPT Γ-point phonons, permittivity and Born charges with their ground state (8 atoms, 100 k-points, further k-points of its own for the field's response): 25 s on 16 vCPUs (AMD EPYC).", "pydefect, finite-size charge corrections, 15 runs: 2 to 3 s each on 4 vCPUs, summing to 32 s.", "Its runs, timed or not, include those on the perfect crystal, and the semilocal search for the defect's structures."]}}